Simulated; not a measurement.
{"formula": "TiPd3Au2", "space_group": "Cmmm", "property": "relaxed structure and formation energy", "method": {"name": "r²SCAN", "program": "our DFT code", "known_error": "On alloys and other crystals with few anions or none in our tests, it missed measured formation enthalpies by 0.05 eV per atom and volumes by 1.5% on average. Its competing phases and elements may have used any of our builds. Put on one zero, their energies agreed within 0.13 meV per atom in nine of ten, but about one magnetic run in fifty ended in another state."}, "notes": ["A learned potential took the relaxation's first steps, and DFT finished it. No distortion of lower symmetry was looked for, except any that an order of spins or orbitals brings, so the crystal may be unstable against one.", "The values with spin–orbit coupling rest on a further run, with no atom moved. All the others leave it out. In our tests on six compounds, our DFT code and VASP differed by 0.01 eV per atom on average in the coupling's effect on the formation energy.", "The hull is built from a list of measured and predicted phases of these elements, in the same method. Most of those were relaxed by a learned potential and then loosely by DFT, which in a few left the potential's cell as it was.", "In our tests the cohesive energies of 22 transition metals missed by 0.4 eV per atom on average, and a compound carries its elements' errors in proportion.", "The states at the Fermi level are averaged over about 0.1 eV.", "A label such as Pd1 counts that element's sites, in the structure's order.", "The formation energy is relative to ω-Ti (lower in r²SCAN than its usual form), fcc Pd (ferromagnetic in r²SCAN, unlike the real metal; the moments lower that metal by about 10 meV per Pd atom) and fcc Au.", "Our list of phases has no other structure of this formula, so none was compared."], "values": {"formation_energy_eV_per_atom": -0.456, "energy_above_hull_meV_per_atom": 0, "cohesive_energy_eV_per_atom": 4.43, "band_gap_eV": 0.0, "states_at_fermi_level_per_eV_per_atom": 0.46, "unenhanced_sommerfeld_coefficient_mJ_per_K2_per_mol_of_atoms": 1.09, "density_g_per_cm3": 13.42, "volume_Å3_per_atom": 15.69, "magnetic_order": "none", "formation_energy_with_spin_orbit_eV_per_atom": -0.467, "band_gap_with_spin_orbit_eV": 0.0, "states_at_fermi_level_with_spin_orbit_per_eV_per_atom": 0.48, "dimensions_of_bonding": 3, "is_polar": false, "nearest_neighbours_Å": {"Ti–Pd": 2.73, "Pd–Au": 2.75}, "neighbours": {"Ti": "8 Pd (4 at 2.73 and 4 at 2.79 Å) and 4 Au at 2.81 Å [cuboctahedron]", "Pd1": "4 Au at 2.75 Å, 4 Ti at 2.79 Å and 4 Pd at 2.79 Å [cuboctahedron]", "Pd2": "2 Ti at 2.73 Å, 6 Au (4 at 2.79 and 2 at 2.90 Å) and 4 Pd (2 at 2.79 and 2 at 2.97 Å) [cuboctahedron]", "Au": "8 Pd (2 at 2.75, 4 at 2.79 and 2 at 2.90 Å), 2 Ti at 2.81 Å and 2 Au at 2.94 Å [cuboctahedron]"}, "shortest_distances_of_other_pairs_Å": {"Ti–Ti": 3.86}, "lowest_mixture_of_other_formulas": [{"formula": "TiPd4Au4", "space_group": "I4/mmm", "share_of_atoms": 0.545, "formation_energy_eV_per_atom": -0.354, "structure_is_by_analogy": true}, {"formula": "Ti2Pd4Au3", "space_group": "C2/m", "share_of_atoms": 0.273, "formation_energy_eV_per_atom": -0.52, "structure_is_from": "Alexandria"}, {"formula": "TiPd3", "space_group": "P6_3/mmc", "share_of_atoms": 0.182, "formation_energy_eV_per_atom": -0.658, "structure_is_from": "the Materials Project"}], "energy_above_that_mixture_meV_per_atom": -1}, "structure": {"cell": {"a": 4.022, "b": 12.127, "c": 3.862}, "sites": [["Ti", "2a", 0, 0, 0], ["Pd", "2c", 0.5, 0, 0.5], ["Pd", "4j", 0, 0.1596, 0.5], ["Au", "4i", 0, 0.3382, 0]], "relaxed_in": "r²SCAN", "before_relaxation": {"source": "a calculated one from the Alexandria database", "space_group": "Cmmm", "cell": {"a": 4.049, "b": 12.22, "c": 3.909}, "sites": [["Ti", "2a", 0, 0, 0], ["Pd", "2c", 0.5, 0, 0.5], ["Pd", "4j", 0, 0.1601, 0.5], ["Au", "4i", 0, 0.3384, 0]]}}, "notes_on_the_results": {"notes": ["The relaxed crystal is itself among the listed phases, one from Alexandria.", "No lower state came from starting with parallel or opposed spins."]}, "run_times": {"relaxation_and_ground_state": ["The learned potential PET-MAD, first guess at the structure, which DFT may not use (6 atoms): 11 s on 4 vCPUs (AMD EPYC).", "Our DFT code, r²SCAN single point, 9 runs: from 4 s (6 atoms, 384 k-points, light settings) to 29 s (12 atoms, 168 k-points, spin-polarised, light settings) on 4 vCPUs, summing to 1.7 min.", "Our DFT code, r²SCAN single point, 2 runs (12 atoms, spin-polarised, light settings): 13 s (168 k-points) and 14 s (192 k-points) on 16 vCPUs (AMD EPYC).", "Our DFT code, r²SCAN relaxation (6 atoms, 378 k-points, 6 steps): 3 s on one H100 GPU.", "Our DFT code, r²SCAN relaxation (6 atoms, 864 k-points, 4 steps): 33 s on 4 vCPUs (Intel Xeon Platinum 8488C).", "Our DFT code, r²SCAN single point with band energies (6 atoms, 480 k-points, bands at 358 k-points): 50 s on 4 vCPUs (Intel Xeon Platinum 8259CL).", "Our DFT code, r²SCAN single point with density of states (6 atoms, 192 k-points, 1,536-point k-mesh for the density of states): 31 s on 4 vCPUs (Intel Xeon Platinum 8259CL).", "Our DFT code, r²SCAN+SOC single point with density of states (6 atoms, 192 k-points, 1,536-point k-mesh for the density of states): 20 s on 16 vCPUs (AMD EPYC).", "Together these used 28 vCPU-minutes and 3 s of an H100."]}}